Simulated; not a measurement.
{"formula": "KAcCu2H6", "space_group": "C2/c", "property": "effective masses", "method": {"name": "r²SCAN without spin–orbit coupling or phonons, as the bare bands' conductivity masses, averaged over each edge's carriers at 300 K", "program": "The DFT code and BoltzTraP2 26.3.1", "known_error": "In our tests against HSE06 with spin–orbit coupling, r²SCAN's mean masses were 8% off for the electrons of 12 semiconductors and 13% off for the holes of nine, which were mostly too light."}, "notes": ["A carrier's mass is the harmonic mean over directions.", "The distance to the next band is the least at one k-point, among the states within 0.1 eV of the edge.", "Coordinates of k are in the reciprocal axes of the conventional cell.", "The remaining notes are on the crystal's structure and ground state.", "The gap in r²SCAN is typically 20 to 30% too narrow, by our tests."], "structure": {"cell": {"a": 8.189, "b": 8.476, "c": 8.666, "beta": 102.3}, "sites": [["K", "4e", 0, 0.0818, 0.25], ["Ac", "4e", 0, 0.5741, 0.25], ["Cu", "8f", 0.2252, 0.3417, 0.0958], ["H", "8f", 0.102, 0.2134, 0.9713], ["H", "8f", 0.1622, 0.4862, 0.5341], ["H", "8f", 0.2531, 0.3227, 0.2793]], "relaxed_in": "r²SCAN", "starting_structure": "a calculated one from the Alexandria database"}, "values": {"electron_mass_mₑ": 0.61, "electron_masses_by_direction_mₑ": {"at 8° from c": 0.46, "at 8° from the normal to the bc plane": 0.59, "along b": 0.94}, "electron_density_of_states_mass_mₑ": 0.61, "effective_density_of_conduction_states_at_300_K_per_cm3": 1.2e+19, "conduction_bottom_at": "zone-boundary point k = (0, 1, 0)", "distance_to_the_next_conduction_band_eV": 0.6, "hole_mass_mₑ": 1.0, "hole_masses_by_direction_mₑ": {"at 9° from c": 0.75, "along b": 1.1, "at 9° from the normal to the bc plane": 1.6}, "hole_density_of_states_mass_mₑ": 1.0, "effective_density_of_valence_states_at_300_K_per_cm3": 2.6e+19, "valence_top_at": "zone-boundary point k = (0, 1, 0)", "distance_to_the_next_valence_band_eV": 0.52}, "ground_state": {"method": "r²SCAN", "program": "dft", "energy_above_hull_meV_per_atom": 33, "magnetic_order": "none"}, "run_times": {"this_property": ["r²SCAN single point with band energies, 5 runs (20 atoms, 36 k-points): from 12 s (bands at 57 k-points) to 47 s (bands at 320 k-points) on 16 vCPUs (Intel Xeon), summing to 2.3 min.", "BoltzTraP2, band interpolation and Boltzmann transport (20 atoms, 4 bands, 370 irreducible k-points): 3 s on 4 vCPUs (Intel Xeon).", "Together these used 36 vCPU-minutes."]}}